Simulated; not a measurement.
{"formula": "Sc8CuAg2", "space_group": "C2/m", "property": "plasma frequency and Fermi velocity", "method": {"name": "r²SCAN", "program": "The DFT code and BoltzTraP2 26.3.1", "known_error": "In our tests on 28 metals, its plasma frequencies missed the measured ones by 13% in the median and were mostly too high, most of all in the magnets Fe and FeSn, at 1.7 and 2.6 times the measured."}, "notes": ["BoltzTraP2 interpolated the bands from 900 irreducible k-points. The sums over the Fermi surface are at 300 K, without spin–orbit coupling. The plasma frequency is Drude's, unscreened. All electrons are taken to have one mean free path λ, which isn't calculated. Correlations that make electrons heavier are left out.", "These are the figures of the magnetic order that is given, and can change much with that order."], "caution": "The crystal's structure or ground state is in some doubt; see the notes after the results.", "values": {"plasma_frequency_eV": 0.95, "rms_fermi_velocity_1e5_m_per_s": 1.05, "resistivity_times_mean_free_path_1e-16_ohm_m2": 64.0, "lowest_plasma_frequency_eV": 0.89, "highest_plasma_frequency_eV": 0.99, "resistivity_times_mean_free_path_along_best_axis_1e-16_ohm_m2": 59.6, "resistivity_times_mean_free_path_along_worst_axis_1e-16_ohm_m2": 71.5}, "structure": {"cell": {"a": 16.148, "b": 4.861, "c": 6.383, "beta": 107.82}, "sites": [["Sc", "4i", 0.0925, 0, 0.4443], ["Sc", "4i", 0.1619, 0, 0.9669], ["Sc", "4i", 0.3026, 0, 0.7018], ["Sc", "4i", 0.4742, 0, 0.2159], ["Cu", "2a", 0, 0, 0], ["Ag", "4i", 0.3164, 0, 0.2901]], "relaxed_in": "r²SCAN", "starting_structure": "a calculated one from the Alexandria database"}, "ground_state": {"method": "r²SCAN", "program": "dft", "energy_above_hull_meV_per_atom": 40, "magnetic_order": "antiferromagnetic"}, "notes_on_the_results": {"notes": ["The plasma frequency is 0.99 eV along b, 0.97 at 5° from the normal to the bc plane and 0.89 at 5° from c, with a root mean square of 0.95. On their own k-mesh, these sums have 0.68 states per eV and atom at the Fermi level.", "The resistivity times λ is 59.6 × 10⁻¹⁶ Ω m² along b, 62.0 at 5° from the normal to the bc plane and 71.5 at 5° from c, with a harmonic mean of 64.0.", "The remaining notes are on the crystal's structure and ground state.", "DFT often gives a metal weak moments that the real one lacks, so this one's may not be real."]}, "run_times": {"this_property": ["r²SCAN single point with band energies, 8 runs (22 atoms, 192 k-points, spin-polarised): from 97 s (bands at 52 k-points) to 5.8 min (bands at 320 k-points) on 16 vCPUs (AMD EPYC), summing to 29 min.", "BoltzTraP2, band interpolation and Boltzmann transport, 4 runs (22 atoms, 30 bands): from 4 s (52 irreducible k-points) to 10 s (900 irreducible k-points) on 4 vCPUs (AMD EPYC), summing to 23 s.", "Together these used 7.9 vCPU-hours."]}}